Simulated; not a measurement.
{"title": "CF₄ breaking its C–F bond, on bare bixbyite In₂O₃(111)", "sort": "an etchant's dissociation", "process": "chemical etching, by neutral molecules or atoms in a vacuum, with no ions, light or solvent", "equation": "the surface + CF₄(g) → CF₃ (on 1 O) + F (on 2 In)", "notation": "A star marks an atom that is bound to the rest of the solid, a dot a dangling bond, and (g) one molecule or atom in the gas.", "surface": "bare bixbyite In₂O₃(111).", "molecules": ["CF₄, carbon tetrafluoride"], "series": [{"series": "A molecule breaks one of its bonds on a bare surface (the surface: bare bixbyite In₂O₃(111))", "what_changes": "the etchant", "here": "CF₄"}, {"series": "A molecule breaks one of its bonds on a bare surface (the etchant: CF₄)", "what_changes": "the surface and its site", "here": "bare bixbyite In₂O₃(111)"}], "method": {"slab": "The slab was cut from the bulk crystal, with 3 trilayers, of which the lowest is held. Its back is bare and relaxed. For this record DFT relaxed all but the 40 held atoms of the slab's 120 (In₄₈O₇₂), in a periodic cell of 14.32 by 14.32 Å at 120° (1.78 nm²) that is 25 Å high. The cell's sides and the held atoms' places were set beforehand, with our DFT code, another plane-wave PAW code.", "dft": "Plane-wave PAW DFT in VASP 6.6.1, with a cutoff of 500 eV, the Γ point alone, Gaussian smearing of 0.01 eV and a dipole correction. Each gas is one molecule in a box, at the same cutoff. The PAW datasets are VASP's C_GW_new, F_GW_new, In_d and O_GW_new, whose projectors are applied in real space on slabs. Structures were converged on r²SCAN+rVV10's own forces, to 0.03 eV/Å unless a doubt says otherwise, by our optimiser, in which a learned potential only chooses the next point. Each energy is then a single point from a fresh start, with its total moment held at a whole number. Where a closed shell on a slab had orbitals that polarise easily, or a narrow gap, a start with opposed moments was tried too, and a triplet if that won, if the gap was narrow or, in r²SCAN+rVV10, if one atom had filled and empty levels close together. A molecule with a small gap was tried at other total moments. Other methods began from r²SCAN+rVV10's moments, and on a slab kept an open shell's total. The lowest state is given, and that search can miss a lower one. The values in HSE06-D3(BJ), rev-vdW-DF2 and RPBE are such single points on r²SCAN+rVV10's structures, and not those methods' own minima or saddles. RPBE has no dispersion term, so can put a state that dispersion binds, as it does a large adsorbed molecule, far too high. Short launches in RPBE start each run, seed its spins, and print the charges of r²SCAN+rVV10's orbitals, which they then hold still. Their energies and forces, of which VASP can warn, aren't used. HSE06's exact exchange is on VASP's coarser grid (PRECFOCK = Fast), which by an estimate puts about 1% of such cases off by 0.02 to 0.05 eV, or over 10% of a small value.", "search": "Paths were searched with the potential PET-MAD (PET-MAD-S 1.6, learned from r²SCAN without spin), with D3(BJ) added. From 9 choices of reacting atoms it relaxed 112 poses with the bonds half made, tried to climb from 17 of them to saddles, and drove the bonds from 10 other starts, and found 11 paths, repeats included. 2 of the lowest paths were then tried in DFT. The record gives one that runs downhill from the gas if there is one, and otherwise the lowest, preferring those without side reactions. Each saddle has a negative curvature in DFT, and was followed down on both sides. A lower path, or another reaction altogether, may exist. Any barrier between the gas and the path's start wasn't searched for in DFT. Beside those counts, a second search from 40 new starts, with another learned potential, offered DFT no further path. The lowest product was sought from poses of the whole gas, and then by 205 relaxations in another learned potential, with the fragments set down at random sites or as in like cases' products. DFT relaxed 2 of the forms that those searches gave. The times that are listed leave out those searches' runs on the potentials.", "zero_point_terms": "They are harmonic, from the vibrations of 13 atoms at and around the reacting bonds, with all the others held. DFT's are from central differences of 0.03 Å, which soften the turning of an X–H, so that a free H₂'s or HF's reads up to about 200i cm⁻¹. "}, "known_errors": ["This sort of step hasn't been checked against measurements. Where 17 saddles from the same search were set against experiments, mostly for small molecules on silicon and metals, r²SCAN+rVV10's energy from the gas was off by 0.38 eV on average (70% of their mean size), and too low in 16. These checks, and any counts of repeated searches, are from calculations in our DFT code, another code. The quickest 26 of 28 steps that were searched afresh in both codes had the same sort of outcome, though in one a search found only a part of the path. Their r²SCAN+rVV10 barriers and other energies differed by a mean 0.018 eV (under 2%), and by at most 0.05 eV but for two reaction energies (0.13 and 0.28 eV), whose searches probably found different products. The other 2 weren't compared.", "In a random 44 steps with a whole barrier, a harder search from another seed moved that by a mean 0.04 eV (3%), and lowered no highest saddle by over 0.05 eV, but in two it found only a barrier 0.3 or 0.5 eV (5 or 48%) higher. Of eight with a partial or stray path, it lowered one by 1.05 eV (75% of those barriers' mean). Of 11 with no barrier, it gave a saddle in one. ", "Energies are electronic ones, extrapolated to no smearing, with no zero-point, thermal or entropy terms and no spin–orbit coupling. They hold for this slab and coverage, and the slab's size wasn't varied for this case.", "The usual search tries only some starts, at nearby pairs of sites, so for a dissociation it can miss a much easier route, such as an attack from another side or by a farther atom."], "reacting_bonds": {"mechanism_searched": "One C–F bond parts. The halves were drawn towards open atoms of the surface, but are free to end anywhere, or to part further.", "site_and_mechanism": "with F drawn to In and C to O", "bonds_to_break": ["F122–C121"], "pairs_that_the_search_drew_together": ["In103–F122", "O118–C121"]}, "outcome": "One saddle was found on the path. DFT also met a lower product, in which F122 has taken O119's site, for a reaction energy of -2.77 eV in r²SCAN+rVV10.", "values": [{"quantity": "barrier", "definition": "The energy of the saddle less that of the path's start.", "eV": {"r²SCAN+rVV10": 2.01, "HSE06-D3(BJ)": 2.36, "rev-vdW-DF2": 1.9, "RPBE": 2.15}, "agreement": "The slab's 3 methods with dispersion span 0.46 eV, or 23% of r²SCAN+rVV10's value.", "zero_point_term_to_add_eV": {"r²SCAN+rVV10": -0.04}}, {"quantity": "saddle's energy from the gas", "definition": "The energy of the saddle less that of the reactants apart. It's negative where the saddle lies below the gas's level.", "eV": {"r²SCAN+rVV10": 1.67, "HSE06-D3(BJ)": 2.13, "rev-vdW-DF2": 1.67, "RPBE": 2.31}, "agreement": "The slab's 3 methods with dispersion agree on the sign, and span 0.46 eV, or 28% of r²SCAN+rVV10's value. RPBE, without dispersion, has the same sign as r²SCAN+rVV10.", "zero_point_term_to_add_eV": {"r²SCAN+rVV10": -0.03}}, {"quantity": "reverse barrier", "definition": "The energy of the saddle less that of the path's end.", "eV": {"r²SCAN+rVV10": 3.99, "HSE06-D3(BJ)": 4.26, "rev-vdW-DF2": 3.66, "RPBE": 3.64}, "agreement": "The slab's 3 methods with dispersion span 0.60 eV, or 15% of r²SCAN+rVV10's value.", "zero_point_term_to_add_eV": {"r²SCAN+rVV10": -0.04}}, {"quantity": "largest rise", "definition": "Each method's own largest rise from one state to a later one, between the reactants and the products, among the states that it calculated. In r²SCAN+rVV10 it's from the path's start to the saddle.", "eV": {"r²SCAN+rVV10": 2.01, "HSE06-D3(BJ)": 2.36, "rev-vdW-DF2": 1.9, "RPBE": 2.31}, "agreement": "The slab's 3 methods with dispersion span 0.46 eV, or 23% of r²SCAN+rVV10's value.", "zero_point_term_to_add_eV": {"r²SCAN+rVV10": -0.04}}, {"quantity": "adsorption energy", "definition": "The energy of the path's start less that of the reactants apart. It's negative where the gas binds, before it reacts. Only places near the reacting sites were searched.", "eV": {"r²SCAN+rVV10": -0.34, "HSE06-D3(BJ)": -0.23, "rev-vdW-DF2": -0.23, "RPBE": 0.16}, "agreement": "The slab's 3 methods with dispersion agree on the sign, and span 0.11 eV, or 32% of r²SCAN+rVV10's value. RPBE, without dispersion, has the opposite sign to r²SCAN+rVV10.", "zero_point_term_to_add_eV": {"r²SCAN+rVV10": 0.01}}, {"quantity": "reaction energy", "definition": "The energy of the path's end less that of the reactants apart. It's negative where the step releases energy. The product is the minimum in which this path ends, and may not be the lowest.", "eV": {"r²SCAN+rVV10": -2.32, "HSE06-D3(BJ)": -2.14, "rev-vdW-DF2": -1.99, "RPBE": -1.33}, "agreement": "The slab's 3 methods with dispersion agree on the sign, and span 0.33 eV, or 14% of r²SCAN+rVV10's value. RPBE, without dispersion, has the same sign as r²SCAN+rVV10.", "zero_point_term_to_add_eV": {"r²SCAN+rVV10": 0.01}}], "rate_constants": {"about": "log₁₀ of rates in s⁻¹ over one saddle at one site, by harmonic transition-state theory. Each takes its method's energies, and r²SCAN+rVV10's quantum vibrations of the atoms that the zero-point terms cover, with those under 50 cm⁻¹ raised to that. The spread is that of the methods with dispersion. It isn't the whole error, since tunnelling, other paths, anharmonic motion and the other atoms' entropy are left out. None is given where a barrier is too low for the theory, or from a molecule that the method binds by under 3kT. They haven't been checked against measurements, and aren't rates of growth or etching.", "tables": [{"of": "From the gas over the saddle. It's for a free site and an ideal gas at 1 Torr, and holds while adsorbed molecules mostly desorb again. None is given where they would mostly fill the site.", "rates": [{"celsius": 25, "log10_per_second": {"r²SCAN+rVV10": -26.5, "HSE06-D3(BJ)": -34.1, "rev-vdW-DF2": -26.4, "RPBE": -37.2}, "spread_in_decades": 7.7}, {"celsius": 250, "log10_per_second": {"r²SCAN+rVV10": -14.1, "HSE06-D3(BJ)": -18.4, "rev-vdW-DF2": -14.1, "RPBE": -20.2}, "spread_in_decades": 4.3}, {"celsius": 600, "log10_per_second": {"r²SCAN+rVV10": -7.3, "HSE06-D3(BJ)": -9.9, "rev-vdW-DF2": -7.3, "RPBE": -11.0}, "spread_in_decades": 2.6}]}, {"of": "From the path's start over the saddle. The molecule can desorb instead, so this doesn't rank gases by how readily they react.", "rates": [{"celsius": 25, "log10_per_second": {"r²SCAN+rVV10": -21.6, "HSE06-D3(BJ)": -27.4, "rev-vdW-DF2": -19.7, "RPBE": null}, "spread_in_decades": 7.7}, {"celsius": 250, "log10_per_second": {"r²SCAN+rVV10": -7.2, "HSE06-D3(BJ)": -10.5, "rev-vdW-DF2": -6.1, "RPBE": null}, "spread_in_decades": 4.4}, {"celsius": 600, "log10_per_second": {"r²SCAN+rVV10": 0.5, "HSE06-D3(BJ)": null, "rev-vdW-DF2": null, "RPBE": null}}]}, {"of": "Backwards from the path's end over the saddle.", "rates": [{"celsius": 25, "log10_per_second": {"r²SCAN+rVV10": -54.5, "HSE06-D3(BJ)": -59.1, "rev-vdW-DF2": -48.9, "RPBE": -48.5}, "spread_in_decades": 10.2}, {"celsius": 250, "log10_per_second": {"r²SCAN+rVV10": -25.7, "HSE06-D3(BJ)": -28.3, "rev-vdW-DF2": -22.5, "RPBE": -22.3}, "spread_in_decades": 5.8}, {"celsius": 600, "log10_per_second": {"r²SCAN+rVV10": -10.3, "HSE06-D3(BJ)": -11.9, "rev-vdW-DF2": -8.4, "RPBE": -8.3}, "spread_in_decades": 3.5}]}]}, "notes": ["A separate search over sites and conformers found no product of this equation alone that lies more than 0.05 eV below this path's."], "states": {"about": "All of these are r²SCAN+rVV10's, unless a key names another method. An atom's number is its place in the cell, and a bonded neighbour is any atom within about 1.3 times the sum of the covalent radii, which at a saddle can be a mere contact. Energies count from the surface before the step, with any arriving gas far away. An imaginary wavenumber is from DFT's curvature along a direction that the optimiser's model gave, so its size is roughly a lower limit. Stiff vibrations are the harmonic ones above 1300 cm⁻¹, of the atoms around the reacting bonds alone. A slab's gap and edges are those of the whole thin slab at its k-points, surface states and underside included, so they aren't the material's own. Where a molecule has no bound empty level, its LUMO is a state of its box. The dipole is the whole cell's, and is positive where its positive end is on top. Bader's charges are from VASP's smooth valence density, in basins that critic2 found, and in tests lay up to 0.23 e from those of our DFT code (about 6% of Si's, and 10% of H's). ", "in_order": [{"state": "the surface before the step", "is": "a minimum", "bonded_neighbours_Å": {"In103": "O118 2.11, O83 2.14, O115 2.16, O85 2.16, O88 2.17", "O118": "In103 2.11, In100 2.16, In95 2.16"}, "bader_charges_e": {"In103": 1.86, "O118": -1.22}, "gap_eV": {"r²SCAN+rVV10": 1.39, "HSE06-D3(BJ)": 2.35}, "band_edges_from_the_vacuum_eV": {"r²SCAN+rVV10": {"highest_filled": -6.52, "lowest_empty": -5.13}, "HSE06-D3(BJ)": {"highest_filled": -7.22, "lowest_empty": -4.87}}, "dipole_e_Å": -0.04}, {"state": "the arriving gas", "is": "a molecule of CF₄", "lengths_Å": {"F122–C121": 1.32}, "bonded_neighbours_Å": {"C121": "F124 1.32, F125 1.32, F122 1.32, F123 1.32", "F122": "C121 1.32"}, "bader_charges_e": {"C121": 2.64, "F122": -0.66}, "homo_lumo_gap_eV": {"r²SCAN+rVV10": 10.78, "HSE06-D3(BJ)": 11.86}}, {"state": "the path's start", "is": "a minimum", "energy_eV": -0.34, "lengths_Å": {"F122–C121": 1.36, "In103–F122": 2.82, "O118–C121": 3.26}, "bonded_neighbours_Å": {"In103": "O118 2.12, O83 2.14, O85 2.15, O115 2.16, O88 2.17", "O118": "In103 2.12, In100 2.16, In95 2.16", "C121": "F123 1.31, F124 1.31, F125 1.32, F122 1.36", "F122": "C121 1.36"}, "bader_charges_e": {"In103": 1.89, "O118": -1.22, "C121": 2.62, "F122": -0.68, "sum over the atoms from the gas": -0.02}, "gap_eV": {"r²SCAN+rVV10": 1.4, "HSE06-D3(BJ)": 2.36}, "dipole_e_Å": 0.09}, {"state": "the saddle", "is": "a saddle", "energy_eV": 1.67, "lengths_Å": {"F122–C121": 1.92, "In103–F122": 2.16, "O118–C121": 2.07}, "imaginary_wavenumber_per_cm": 348, "stiff_vibrations_per_cm": [1325], "bonded_neighbours_Å": {"In103": "F122 2.16, O85 2.16, O88 2.16, O115 2.16, O83 2.18, O118 2.19", "O118": "In103 2.19, In100 2.19, In95 2.19", "C121": "F124 1.30, F123 1.31, F125 1.32", "F122": "In103 2.16"}, "bader_charges_e": {"In103": 1.96, "O118": -1.12, "C121": 2.34, "F122": -0.66, "sum over the atoms from the gas": -0.24}, "gap_eV": {"r²SCAN+rVV10": 1.41, "HSE06-D3(BJ)": 2.38}, "dipole_e_Å": 0.0}, {"state": "the path's end", "is": "a minimum", "energy_eV": -2.32, "lengths_Å": {"F122–C121": 3.68, "In103–F122": 2.22, "O118–C121": 1.33}, "bonded_neighbours_Å": {"In103": "O88 2.10, O115 2.14, O85 2.15, O83 2.23, O118 2.36, F122 2.22", "O118": "C121 1.33, In103 2.36, In100 2.39, In95 2.43", "C121": "O118 1.33, F123 1.34, F125 1.35, F124 1.35", "F122": "In103 2.22, In99 2.28"}, "bader_charges_e": {"In103": 1.98, "O118": -1.28, "C121": 2.51, "F122": -0.78, "sum over the atoms from the gas": -0.27}, "gap_eV": {"r²SCAN+rVV10": 1.4, "HSE06-D3(BJ)": 2.38}, "dipole_e_Å": -0.31, "other_bonds_since_the_reactants": "In99–F122 formed"}]}, "structures": {"about": "Positions in Å of the reacting groups and the atoms that hold them, with the vacuum along +z. The minima and saddles are r²SCAN+rVV10's. The slab is periodic in its plane, so two bonded atoms may be printed a cell apart.", "the path's start": "O83 12.73 0.96 11.91; O85 10.66 -1.72 12.10; O88 9.04 0.69 12.37; In95 12.52 -2.80 12.88; In99 7.06 0.08 12.87; In100 14.32 0.00 13.21; In103 11.05 0.19 13.01; O115 10.90 2.25 13.63; O118 12.55 -0.95 13.99; C121 10.21 -1.34 16.24; F122 9.63 -1.18 15.02; F123 10.98 -2.40 16.20; F124 10.89 -0.26 16.53; F125 9.24 -1.52 17.12", "the saddle": "O83 12.70 0.92 11.95; O85 10.70 -1.72 12.09; O88 9.02 0.71 12.34; In95 12.52 -2.83 12.83; In99 7.06 0.09 12.88; In100 14.34 0.02 13.16; In103 10.98 0.18 13.07; O115 10.89 2.28 13.61; O118 12.58 -0.99 14.01; C121 11.89 -1.11 15.95; F122 10.33 -0.77 14.90; F123 12.71 -2.13 16.01; F124 12.40 0.06 16.17; F125 10.99 -1.37 16.89", "the path's end": "O83 12.63 0.85 12.03; O85 10.77 -1.73 12.17; O88 9.07 0.83 12.13; In95 12.51 -2.94 12.76; In99 7.27 0.01 12.99; In100 14.39 0.05 13.08; In103 10.81 0.19 13.13; O115 10.86 2.26 13.68; O118 12.55 -0.99 14.20; C121 12.49 -1.08 15.53; F122 9.06 -0.52 14.30; F123 13.69 -0.95 16.11; F124 11.69 -0.11 16.04; F125 11.97 -2.26 15.92"}, "run_times": ["search for the step's paths with the learned potential PET-MAD and D3(BJ) (125 atoms): 2,657 s on 16 vCPUs (AMD EPYC).", "starts for a second search with the learned potential PET-MAD and D3(BJ) (125 atoms): 389 s on 8 vCPUs (AMD EPYC).", "searches for saddles and their ends with a learned potential, and not DFT (125 atoms): 87 s on one shared H100.", "r²SCAN+rVV10 relaxation in VASP, with the learned potential PET-MAD choosing the steps, 6 runs (120 to 125 atoms): 979 to 1,191 s each on 32 vCPUs (AMD EPYC, Intel Xeon).", "r²SCAN+rVV10 single point in VASP, after a rough start in RPBE, 9 runs (120 to 125 atoms): 475 to 2,393 s each on 32 vCPUs (AMD EPYC, Intel Xeon).", "r²SCAN+rVV10 relaxation of a molecule in VASP, with the learned potential PET-MAD choosing the steps (5 atoms): 335 s on 8 vCPUs (AMD EPYC).", "r²SCAN+rVV10 single point of a molecule in VASP, after a rough start in RPBE (5 atoms): 136 s on 8 vCPUs (AMD EPYC).", "r²SCAN+rVV10 search for saddles and their ends in VASP, with the learned potential PET-MAD choosing the steps (125 atoms): 15,896 s on 32 vCPUs (AMD EPYC).", "rev-vdW-DF2 single point of a molecule in VASP, after a rough start in RPBE (5 atoms): 41 s on 8 vCPUs (AMD EPYC).", "RPBE single point of a molecule in VASP, after a rough start in RPBE (5 atoms): 19 s on 8 vCPUs (AMD EPYC).", "HSE06-D3(BJ) single point of a molecule in VASP, after a rough start in RPBE (5 atoms): 29 s on 8 vCPUs (AMD EPYC).", "rev-vdW-DF2 single point in VASP, after a rough start in RPBE, 4 runs (120 to 125 atoms): 460 to 1,437 s each on 16 vCPUs (AMD EPYC).", "RPBE single point in VASP, after a rough start in RPBE, 4 runs (120 to 125 atoms): 308 to 1,206 s each on 16 vCPUs (AMD EPYC, Intel Xeon).", "HSE06-D3(BJ) single point in VASP, after a rough start in RPBE, 4 runs (120 to 125 atoms): 1,256 to 2,046 s each on 32 vCPUs (AMD EPYC, Intel Xeon).", "r²SCAN+rVV10 force constants by finite differences in VASP, 4 runs (120 to 125 atoms): 14,464 to 23,633 s each on 32 vCPUs (AMD EPYC, Intel Xeon).", "r²SCAN+rVV10 force constants by finite differences in VASP (5 atoms): 697 s on 8 vCPUs (AMD EPYC)."]}